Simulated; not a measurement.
{"formula": "CuMnAm2O6", "space_group": "P2_1/c", "property": "electric field gradients and quadrupole couplings", "method": {"name": "r²SCAN+U (U = 3 eV on Cu and 1.7 eV on Mn)", "program": "dft", "known_error": "In our tests on 74 crystals, none a known magnet or with a U, 83 quadrupole couplings lay typically 10% from the measured ones, but small ones can be far off, and in four salts with nearly degenerate d orbitals Fe's Mössbauer splittings were mostly 1.6 to 3 times too large."}, "notes": ["The gradients are for atoms at rest. Vzz is the tensor's principal value of largest size. A coupling is the size of eQVzz/h, for the isotope's tabulated quadrupole moment Q (Stone, IAEA, INDC(NDS)-0833, 2021). A site's number counts its element's sites in the structure's order.", "Spin–orbit coupling is left out, which can move the gradients at and beside Am. In our tests it moved some heavy elements' by next to nothing, and Bi's in Bi₂Se₃ by over half.", "The gradients are those of the magnetic state, whose order, uneven filling of the orbitals or slight distortion can give a site a gradient or an asymmetry that the structure's symmetry forbids. Where it makes a site's atoms differ, the largest is given. An NQR line leaves out the hyperfine field of that order, which would split it.", "The remaining notes are on the crystal's structure and ground state.", "Nearly all the compounds of Am from which the hull is built are copies of like elements' compounds, so a missing competing phase is likelier than usual.", "A partly filled 5f shell has several states in r²SCAN, and a calculation can end in one that is up to 0.1 eV per atom above the lowest, with another gap and another ranking of the magnetic orders. In our tests against measurement, r²SCAN bound trivalent americium too weakly, by about 0.8 eV for each Am atom, and tetravalent by 0.4. So it can make americium divalent where it really isn't.", "The ground state's moments on americium are the spins alone, without the orbital moments that spin–orbit coupling brings. In trivalent americium, the usual kind, the orbital moment cancels the spin, so americium may really have no moment.", "r²SCAN puts the filled 5f levels of americium too high and the empty ones too low, which can close a gap, and then makes its magnetic order unreliable.", "r²SCAN+U can choose the wrong magnetic order, or give one to a crystal that really has none."], "caution": "Some of these results are doubtful; see the notes after them.", "values": {"sites": {"Cu": {"Vzz_1e21_V_per_m2": 13.0, "asymmetry": 0.83, "Vzz_axis": "towards a neighbouring O", "isotope": "63Cu", "quadrupole_coupling_size_MHz": 69.2, "highest_NQR_line_MHz": 38.4}, "Mn": {"Vzz_1e21_V_per_m2": -1.57, "asymmetry": 0.46, "isotope": "55Mn", "quadrupole_coupling_size_MHz": 12.5, "highest_NQR_line_MHz": 3.62}, "Am": {"Vzz_1e21_V_per_m2": null}, "O1": {"Vzz_1e21_V_per_m2": 5.14, "asymmetry": 0.36, "isotope": "17O", "quadrupole_coupling_size_MHz": 3.18, "highest_NQR_line_MHz": 0.932}, "O2": {"Vzz_1e21_V_per_m2": 6.54, "asymmetry": 0.38, "isotope": "17O", "quadrupole_coupling_size_MHz": 4.05, "highest_NQR_line_MHz": 1.18}, "O3": {"Vzz_1e21_V_per_m2": 7.24, "asymmetry": 0.2, "isotope": "17O", "quadrupole_coupling_size_MHz": 4.48, "highest_NQR_line_MHz": 1.33}}}, "structure": {"cell": {"a": 5.43, "b": 5.696, "c": 9.266, "beta": 125.99}, "sites": [["Cu", "2a", 0, 0, 0], ["Mn", "2d", 0.5, 0, 0.5], ["Am", "4e", 0.2468, 0.0544, 0.751], ["O", "4e", 0.1624, 0.1659, 0.4603], ["O", "4e", 0.2909, 0.7013, 0.4624], ["O", "4e", 0.3348, 0.0265, 0.2521]], "relaxed_in": "r²SCAN+U (U = 3 eV on Cu and 1.7 eV on Mn)", "starting_structure": "a guess, made by putting other elements into another crystal's structure, with its cell estimated from like compounds, by learned potentials and a fit to DFT's volumes"}, "ground_state": {"method": "r²SCAN+U", "program": "dft", "energy_above_hull_meV_per_atom": 99, "magnetic_order": "ferrimagnetic"}, "notes_on_the_results": {"notes": ["In 10²¹ V/m², Vzz comes out as +33.3 (asymmetry 0.85) at Am. That isn't given as a value, since the f shell may be partly filled, and this calculation can't be relied on for which of its orbitals are filled.", "By Löwdin's projections, Cu's d orbitals hold 9.38 electrons, and dxy + dx²−y² − (dxz + dyz)/2 − dz² is +0.47, with z along the axis of Vzz. These counts move charge from anions to cations, so they compare only between sites with like neighbours, and to about 0.03 electron. A positive imbalance makes Vzz more positive, but uneven p orbitals, which aren't counted, often outweigh it.", "At Mn, O1, O2 and O3, a coarser mesh of k-points may change the gradient by up to a quarter, or by 0.04 × 10²¹ V/m² where it is small.", "Where the asymmetry is near 1, Vzz's sign and axis say little.", "The remaining notes are on the crystal's structure and ground state.", "The electrons with a U may settle in several states, and this is the lowest that a search found in this cell.", "The crystal comes out as a metal with its U, which suits insulators: a U favours moments, and an order of charges or orbitals that would open a gap can be missed.", "Spin–orbit coupling takes the ground state's density of states at the Fermi level from 0.24 to 0.55 per eV per atom. So large a change may come from a sharp peak, and is then unreliable."]}, "run_times": {"this_property": ["r²SCAN+U single point with electric field gradients, 2 runs (20 atoms, spin-polarised): 3.0 min (392 k-points) and 4.8 min (768 k-points) on 16 vCPUs (Intel Xeon).", "r²SCAN+U single point (20 atoms, 392 k-points, spin-polarised): 3.3 min on 16 vCPUs (Intel Xeon).", "Together these used 3.0 vCPU-hours."]}}